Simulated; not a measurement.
{"formula": "Y3SnSe6", "space_group": "Cmc2_1", "property": "Bader charges", "method": {"name": "r²SCAN+rVV10, with Bader's analysis of the density", "program": "our DFT code", "known_error": "In our tests on over 100 crystals, our DFT code's and VASP's mean charges of an element differed by 0.01 e in the median, and by about 0.3 e at most, in perchlorates, where our DFT code's match a calculation with all the electrons."}, "notes": ["Sites are numbered by element in the order of the structure's list, and are given only where an element's atoms differ by 0.05 e or more.", "A Bader charge is not an oxidation state: in a salt it's usually smaller, and in an alloy it also counts how the atoms share the space.", "Our own script averages the atoms' charges, and gives any maximum of the density on a bond between two like atoms of a non-metal or metalloid to those atoms.", "Electrons between the atoms, as in an electride, count as an atom's unless the density has a maximum there.", "The values leave out spin–orbit coupling."], "caution": "The crystal's structure or ground state is in some doubt; see the notes after the results.", "structure": {"cell": {"a": 11.07, "b": 13.79, "c": 6.94}, "sites": [["Y", "4a", 0, 0.094, 0], ["Y", "8b", 0.1859, 0.3981, 0.1097], ["Sn", "4a", 0, 0.3271, 0.6192], ["Se", "4a", 0, 0.2675, 0.2523], ["Se", "4a", 0, 0.492, 0.8749], ["Se", "8b", 0.1657, 0.0348, 0.2998], ["Se", "8b", 0.1673, 0.2351, 0.8213]], "relaxed_in": "r²SCAN+rVV10", "starting_structure": "a calculated one from the Alexandria database"}, "values": {"mean_charges_e": {"Y": 1.97, "Sn": 1.07, "Se": -1.16}, "charges_of_unlike_sites_e": {"Se1": -1.06, "Se2": -1.16, "Se3": -1.29, "Se4": -1.09}, "mean_basin_volumes_Å3": {"Y": 15.4, "Sn": 22.8, "Se": 32.6}}, "ground_state": {"method": "r²SCAN+rVV10", "program": "our DFT code", "energy_above_hull_meV_per_atom": 70, "magnetic_order": "none"}, "notes_on_the_results": {"notes": ["The remaining notes are on the crystal's structure and ground state.", "The crystal's relaxation moved far from the starting structure.", "The ground state's bands, in r²SCAN+rVV10, touch or overlap only slightly, and that functional can close a real gap."]}, "run_times": {"this_property": ["Our DFT code, r²SCAN+rVV10 single point with Bader charges (20 atoms, 180 k-points): 54 s on 16 vCPUs (Intel Xeon)."]}}